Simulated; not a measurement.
{"formula": "C12H17BrO2", "space_group": "P-1", "property": "band gap", "method": {"name": "HSE06, without phonons or spin–orbit coupling, but for the values that name the coupling", "program": "dft", "known_error": "In our tests on crystals of molecules or rare-gas atoms, HSE06's gap was 2 to 4.6 eV narrower than our G₀W₀'s and 3.8 narrower than one measured band gap, though 0.3 above one edge of absorption."}, "notes": ["HSE06's band edges were sought on its k-mesh, at points where the ground state's bands lie at or near their edges, and where its own levels pointed to a narrower gap. So a place that symmetry doesn't fix is usually taken from those bands, and is only rough.", "Coordinates of k are in the reciprocal axes of the conventional cell."], "structure": {"cell": {"a": 5.465, "b": 7.194, "c": 14.385, "alpha": 89.11, "beta": 87.83, "gamma": 78.79}, "sites": [["C", "2i", 0.0168, 0.3066, 0.2592], ["C", "2i", 0.0546, 0.6731, 0.8436], ["C", "2i", 0.0915, 0.1469, 0.1076], ["C", "2i", 0.2212, 0.6286, 0.4552], ["C", "2i", 0.2214, 0.9579, 0.3989], ["C", "2i", 0.2248, 0.0242, 0.1857], ["C", "2i", 0.2732, 0.1722, 0.2556], ["C", "2i", 0.358, 0.096, 0.3496], ["C", "2i", 0.3685, 0.7518, 0.3975], ["C", "2i", 0.4211, 0.6669, 0.299], ["C", "2i", 0.4192, 0.2291, 0.7617], ["C", "2i", 0.4613, 0.8884, 0.1573], ["H", "2i", -0.0288, 0.0708, 0.0708], ["H", "2i", 0.0024, 0.5461, 0.8745], ["H", "2i", 0.0218, 0.4416, 0.2915], ["H", "2i", 0.0354, 0.6387, 0.4274], ["H", "2i", 0.0369, 0.963, 0.3708], ["H", "2i", 0.1163, 0.7605, 0.7003], ["H", "2i", 0.0937, 0.9441, 0.2186], ["H", "2i", 0.1994, 0.9997, 0.4719], ["H", "2i", 0.2001, 0.675, 0.5274], ["H", "2i", 0.256, 0.6576, 0.8505], ["H", "2i", 0.2284, 0.1833, 0.0565], ["H", "2i", 0.2452, 0.6623, 0.2666], ["H", "2i", 0.315, 0.4801, 0.4534], ["H", "2i", 0.4149, 0.2475, 0.2261], ["H", "2i", 0.4014, 0.0421, 0.8788], ["H", "2i", 0.4519, 0.2488, 0.5711], ["H", "2i", 0.5242, 0.5214, 0.3074], ["O", "2i", 0.2022, 0.23, 0.7454], ["O", "2i", 0.4659, 0.8548, 0.6147], ["Br", "2i", 0.3899, 0.7017, 0.0667]], "relaxed_in": "r²SCAN+rVV10", "starting_structure": "a measured one from the Crystallography Open Database"}, "values": {"band_gap_eV": 4.43, "gap_type": "direct", "valence_top_at": "near k = (0.43, 0.02, 0.33)", "conduction_bottom_at": "near k = (0.43, 0.02, 0.33)", "least_direct_gap_eV": 4.43, "band_gap_with_spin_orbit_eV": 4.43}, "ground_state": {"method": "r²SCAN+rVV10", "program": "dft", "energy_above_hull_meV_per_atom": 139, "band_gap_eV": 3.11, "magnetic_order": "none"}, "notes_on_the_results": {"notes": ["The valence bands are as high at the zone-boundary point k = (0.5, 0, 0), to within 0.01 eV.", "The conduction bands are as low at the zone-boundary point k = (0.5, 0, 0.5), to within 0.01 eV.", "Spin–orbit coupling doesn't change the gap in r²SCAN on this structure, and so is taken not to change HSE06's.", "The remaining notes are on the crystal's structure and ground state.", "Its volume ends 8% smaller than in the measured structure from which it began. The calculation leaves out thermal and zero-point expansion."]}, "run_times": {"this_property": ["HSE06 single point with band energies (64 atoms, 12 k-points, bands at 7 k-points): 37 s on 16 vCPUs (AMD EPYC).", "r²SCAN single point, 2 runs (64 atoms): 9 s (24 k-points) and 18 s (80 k-points) on 16 vCPUs (AMD EPYC).", "r²SCAN single point with band energies, 3 runs (64 atoms, 24 k-points): from 12 s (bands at 15 k-points) to 19 s (bands at 76 k-points) on 16 vCPUs (AMD EPYC), summing to 47 s.", "r²SCAN+SOC single point with band energies (64 atoms, 24 k-points, with a search for the band edges over many further k-points): 21 s on 16 vCPUs (AMD EPYC).", "Together these used 35 vCPU-minutes.", "Of these, the runs added for a study of the band edges with spin–orbit coupling (methods run: r²SCAN, r²SCAN+SOC) used 25 vCPU-minutes.", "A calculation may also rest on runs that weren't added for it."]}}